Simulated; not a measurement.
{"formula": "YSnBi2", "space_group": "P4/mmm", "property": "plasma frequency and Fermi velocity", "method": {"name": "r²SCAN+rVV10", "program": "The DFT code and BoltzTraP2 26.3.1", "known_error": "In our tests on 28 metals, its plasma frequencies missed the measured ones by 13% in the median and were mostly too high, most of all in the magnets Fe and FeSn, at 1.7 and 2.6 times the measured."}, "notes": ["BoltzTraP2 interpolated the bands from 168 irreducible k-points. The sums over the Fermi surface are at 300 K, without spin–orbit coupling. The plasma frequency is Drude's, unscreened. All electrons are taken to have one mean free path λ, which isn't calculated. Correlations that make electrons heavier are left out."], "structure": {"cell": {"a": 4.227, "c": 6.45}, "sites": [["Y", "1a", 0, 0, 0], ["Sn", "1b", 0, 0, 0.5], ["Bi", "2h", 0.5, 0.5, 0.243]], "relaxed_in": "r²SCAN+rVV10", "starting_structure": "a calculated one from the Alexandria database"}, "values": {"plasma_frequency_eV": 6.24, "rms_fermi_velocity_1e5_m_per_s": 9.47, "resistivity_times_mean_free_path_1e-16_ohm_m2": 12.9, "lowest_plasma_frequency_eV": 5.06, "highest_plasma_frequency_eV": 8.11, "resistivity_times_mean_free_path_along_best_axis_1e-16_ohm_m2": 8.24, "resistivity_times_mean_free_path_along_worst_axis_1e-16_ohm_m2": 17.9}, "ground_state": {"method": "r²SCAN+rVV10", "program": "dft", "energy_above_hull_meV_per_atom": 147, "magnetic_order": "none"}, "notes_on_the_results": {"notes": ["The plasma frequency is 5.06 eV in the ab plane and 8.11 along c, with a root mean square of 6.24. On their own k-mesh, these sums have 0.48 states per eV and atom at the Fermi level.", "The resistivity times λ is 17.9 × 10⁻¹⁶ Ω m² in the ab plane and 8.24 along c, with a harmonic mean of 12.9."]}, "run_times": {"this_property": ["r²SCAN+rVV10 single point with band energies, 2 runs (4 atoms, 384 k-points): 18 s (bands at 75 k-points) and 20 s (bands at 168 k-points) on 4 vCPUs (AMD EPYC).", "r²SCAN+rVV10 single point with band energies (4 atoms, 384 k-points, bands at 320 k-points): 8 s on 16 vCPUs (AMD EPYC).", "BoltzTraP2, band interpolation and Boltzmann transport, 2 runs (4 atoms, 5 bands): 10 s (75 irreducible k-points) and 10 s (168 irreducible k-points) on 4 vCPUs (Intel Xeon).", "Together these used 6.0 vCPU-minutes."]}}